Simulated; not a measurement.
{"formula": "Ca3Ag4Au4", "space_group": "Immm", "property": "Bader charges", "method": {"name": "r²SCAN, with Bader's analysis of the density", "program": "our DFT code", "known_error": "In our tests on over 100 crystals, our DFT code's and VASP's mean charges of an element differed by 0.01 e in the median, and by about 0.3 e at most, in perchlorates, where our DFT code's match a calculation with all the electrons."}, "notes": ["Sites are numbered by element in the order of the structure's list, and are given only where an element's atoms differ by 0.05 e or more.", "A Bader charge is not an oxidation state: in a salt it's usually smaller, and in an alloy it also counts how the atoms share the space.", "Our own script averages the atoms' charges, and gives any maximum of the density on a bond between two like atoms of a non-metal or metalloid to those atoms.", "Electrons between the atoms, as in an electride, count as an atom's unless the density has a maximum there.", "The values leave out spin–orbit coupling."], "values": {"mean_charges_e": {"Ca": 1.47, "Ag": -0.18, "Au": -0.92}, "charges_of_unlike_sites_e": {"Au1": -1.09, "Au2": -0.75}, "mean_basin_volumes_Å3": {"Ca": 14.6, "Ag": 21.5, "Au": 28.8}}, "structure": {"cell": {"a": 4.357, "b": 7.61, "c": 14.792}, "sites": [["Ca", "2a", 0, 0, 0], ["Ca", "4j", 0.5, 0, 0.3704], ["Ag", "8l", 0, 0.3016, 0.3264], ["Au", "4h", 0, 0.1837, 0.5], ["Au", "4i", 0, 0, 0.218]], "relaxed_in": "r²SCAN", "starting_structure": "a calculated one from the Alexandria database"}, "ground_state": {"method": "r²SCAN", "program": "our DFT code", "energy_above_hull_meV_per_atom": 53, "magnetic_order": "none"}, "run_times": {"this_property": ["Our DFT code, r²SCAN single point with Bader charges (11 atoms, 432 k-points): 13 s on 16 vCPUs (AMD EPYC)."]}}